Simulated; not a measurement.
{"formula": "BaEu2ZnO5", "space_group": "Pnma", "property": "magnetic ground state among collinear orders", "method": {"name": "r²SCAN", "program": "dft", "known_error": "On compounds whose moments are Eu's in our tests, it told rightly whether a magnet has a net moment or is an antiferromagnet in 40 of 65, gave a net moment to 25 of the 51 antiferromagnets, and gave moments to all 6 that have no magnetic order. Its competing phases and elements may have used any of our builds. Put on one zero, their energies agreed within 0.13 meV per atom in nine of ten, but about one magnetic run in fifty ended in another state."}, "notes": ["The moments are spins alone, and a site's is that within a sphere whose radius is about 0.4 of its atom's shortest bond.", "A label such as Eu1 counts that element's sites, in the structure's order.", "r²SCAN puts Eu's filled 4f levels too high, which narrows the gap of a compound of divalent Eu or closes it, and its volume can be 5% too small. It also binds trivalent Eu too weakly, by about 0.6 eV for each Eu atom beyond its usual error, in our test against measurement.", "Beside the open 4f shell of trivalent Ce, Eu or Yb, the gap in r²SCAN usually opens at the 4f levels, and was 4 to 8 times too narrow in our tests on five oxides."], "caution": "Some of these results are doubtful; see the notes after them.", "structure": {"cell": {"a": 12.522, "b": 5.778, "c": 7.2}, "sites": [["Ba", "4c", 0.0998, 0.25, 0.073], ["Eu", "4c", 0.2092, 0.25, 0.6166], ["Eu", "4c", 0.4263, 0.25, 0.895], ["Zn", "4c", 0.3506, 0.25, 0.3052], ["O", "4c", 0.4017, 0.25, 0.5651], ["O", "8d", 0.0655, 0.5052, 0.6688], ["O", "8d", 0.2253, 0.004, 0.353]], "relaxed_in": "r²SCAN", "starting_structure": "a measured one from the Crystallography Open Database"}, "values": {"magnetic_order": "ferromagnetic", "kind_of_order_is_decided_in_this_method": true, "net_moment_μB_per_formula_unit": 12.0, "magnetisation_T": 1.07, "site_moments_μB": {"Eu1": 5.97, "Eu2": 5.98, "O1": -0.04, "O2": -0.07, "O3": -0.08}, "list_of_orders": [{"order": "parallel spins", "energy_meV_per_magnetic_atom": 0}, {"order": "spins opposed in all of the Eu1–Eu2 pairs at 3.38 Å, half of the Eu1–Eu1 pairs at 4.73 Å and all of the Eu1–Eu2 pairs at 5.86 Å", "energy_meV_per_magnetic_atom": 1.1}, {"order": "spins opposed in all of the Eu1–Eu2 pairs at 3.38 Å, half of the Eu1–Eu1 pairs at 4.73 Å and none of the Eu1–Eu2 pairs at 5.86 Å", "energy_meV_per_magnetic_atom": 1.2}, {"order": "spins opposed in all of the Eu1–Eu2 pairs at 3.38 Å, all of the Eu1–Eu1 pairs at 4.73 Å and all of the Eu1–Eu2 pairs at 5.86 Å", "energy_meV_per_magnetic_atom": 1.6}]}, "ground_state": {"method": "r²SCAN", "program": "dft", "energy_above_hull_meV_per_atom": 1}, "notes_on_the_results": {"notes": ["By their coarse meshes of k-points, the list's energies can be several meV off.", "Its Eu has a moment of about 6 μB, which marks it as trivalent, or nearly so. The real trivalent ion has no moment in its ground state, since its orbital moment, which is left out here, cancels its spin. r²SCAN also puts its one empty majority-spin 4f level at or just above the Fermi level, which closes any real gap or makes it far too narrow.", "The pairs that O bridges at over 140° are Eu–O–Eu at 4.73 Å (164°).", "This is the lowest state found from 52 collinear starts. The list's distances and energies, per Eu, are from rougher runs with fewer k-points, on the structure relaxed from parallel spins. With the full k-points, and relaxed only where that promised a gain, the best other state lies 1.1 meV per Eu higher. The list leaves out further states, from +1.3 up."]}}